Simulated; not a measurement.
{"formula": "CuZnPdO4", "space_group": "Imma", "property": "lattice thermal conductivity", "of": {"temperature_K": 600}, "method": {"name": "the phonons' Boltzmann equation with three-phonon, four-phonon and isotope scattering but none by spins, and wave-like tunnelling between branches, on forces from r²SCAN", "program": "The DFT code, phono3py 4.13 and FourPhonon 1.3, with our own scripts for the force constants", "known_error": "In our test of r²SCAN near 300 K on 44 crystals that are bonded in three dimensions, it lay typically 13% above single crystals' measured values and 50% above polycrystals', and one in ten was off by a factor of 2. None of those was a metal or a magnet, or held hydrogen."}, "notes": ["The conductivity is a mean over directions, for the perfect lattice as it is at 0 K, whether or not that survives to this temperature.", "The force constants were fitted to the forces in 50 randomly displaced supercells, with Born charges found by perturbation theory with PBEsol+U, on the crystal as relaxed in that, with a U of 7 eV on Cu.", "The strongest bonds set the cubic forces' share, which says little of a loosely held atom.", "The carriers' medians are weighted by the heat that each mode carries, and that of the free path needn't be the product of the other two. These medians follow whichever modes still carry the heat, so more scattering can raise them.", "Branches are counted from the lowest at each wavevector.", "The phonons' mesh has 630 wavevectors, and a listed mode's share of the heat is that of all its equivalent wavevectors together. The modes nearest Γ also stand for the longer waves that the mesh misses, so their shares, and those of the lowest frequencies, depend on the mesh.", "Tunnelling between branches is in the conductivity, and is left out of the shares of the heat and of the medians.", "The crystal is taken as perfectly ordered, and any mixing of its elements on one kind of site, as in a solid solution, would usually lower the conductivity, and greatly if their masses differ widely.", "An element's sites are numbered in the order in which the structure lists them.", "The heat capacity and the diffusivity too are the vibrations' alone.", "Wavevectors q are in the reciprocal axes of the conventional cell.", "The remaining notes are on the crystal's structure and ground state.", "r²SCAN binds monovalent Cu in oxides too weakly against divalent Cu and the metal, by about 0.1 eV for each Cu atom in our test against measurement. So it makes Cu₂O unstable against CuO and Cu, though the real one is stable.", "r²SCAN can choose the wrong magnetic order, or give one to a crystal that really has none."], "caution": "The crystal's structure or ground state is in some doubt; see the notes after the results.", "values": {"conductivity_W_per_m_K": 11, "conductivity_by_axis_W_per_m_K": {"a": 11, "b": 14, "c": 8.7}, "isotopically_pure_conductivity_W_per_m_K": 11, "conductivity_in_100_nm_grains_W_per_m_K": 6.6, "conductivity_by_axis_within_one_100_nm_grain_W_per_m_K": {"a": 6.3, "b": 8.9, "c": 4.6}, "frequency_below_which_heat_is_carried_in_100_nm_grains_cm-1": {"50%": 84, "90%": 258}, "percent_of_heat_by_the_lowest_three_branches_in_100_nm_grains": 71, "lattice_thermal_diffusivity_mm2_per_s": 3.2, "isochoric_heat_capacity_MJ_per_m3_K": 3.53, "heat_carriers": {"median_free_path_nm": 67, "median_speed_km_per_s": 3.0, "median_lifetime_ps": 18, "percent_of_heat_capacity_that_carries_half_the_heat": 0.68}, "frequency_below_which_heat_is_carried_cm-1": {"50%": 62, "90%": 181}, "percent_of_heat_by_frequency_cm-1": {"0 to 50": 33, "50 to 100": 45, "100 to 150": 10, "150 to 200": 4, "200 to 250": 2, "250 to 300": 3, "over 300": 3}, "percent_of_heat_by_branch": {"1": 24, "2": 39, "3": 20, "4": 3, "5": 1, "6": 1, "7 to 42": 12}, "modes_that_carry_the_most_heat": [{"branch": 2, "at": "q = (1/9, 1/7, 1/5)", "equivalent_wavevectors": 8, "frequency_cm-1": 43, "speed_km_per_s": 3.4, "lifetime_ps": 53, "percent_of_heat": 2.8}, {"branch": 2, "at": "q = (1/9, 1/7, 0)", "equivalent_wavevectors": 4, "frequency_cm-1": 36, "speed_km_per_s": 3.7, "lifetime_ps": 78, "percent_of_heat": 2.8}, {"branch": 2, "at": "q = (0, 1/7, 0)", "equivalent_wavevectors": 2, "frequency_cm-1": 25, "speed_km_per_s": 3.1, "lifetime_ps": 150, "percent_of_heat": 2.5}, {"branch": 3, "at": "q = (1/9, 0, 0)", "equivalent_wavevectors": 2, "frequency_cm-1": 40, "speed_km_per_s": 6.0, "lifetime_ps": 54, "percent_of_heat": 2.4}, {"branch": 2, "at": "q = (0, 0, 1/5)", "equivalent_wavevectors": 2, "frequency_cm-1": 23, "speed_km_per_s": 3.0, "lifetime_ps": 160, "percent_of_heat": 2.2}, {"branch": 3, "at": "q = (0, 1/7, 0)", "equivalent_wavevectors": 2, "frequency_cm-1": 54, "speed_km_per_s": 6.5, "lifetime_ps": 30, "percent_of_heat": 2.2}, {"branch": 3, "at": "q = (1/9, 0, 1/5)", "equivalent_wavevectors": 4, "frequency_cm-1": 59, "speed_km_per_s": 5.8, "lifetime_ps": 26, "percent_of_heat": 2.1}, {"branch": 3, "at": "q = (1/9, 1/7, 1/5)", "equivalent_wavevectors": 8, "frequency_cm-1": 75, "speed_km_per_s": 5.6, "lifetime_ps": 14, "percent_of_heat": 2.0}], "heat_capacity_weighted_anharmonic_linewidth_percent_of_frequency": 2.1, "cubic_forces_at_classical_thermal_displacements_percent_of_harmonic": 23, "four_phonon_percent_of_heat_carrying_phonons_scattering": 10, "tunnelling_percent_of_conductivity": 4}, "structure": {"cell": {"a": 5.684, "b": 5.952, "c": 9.02}, "sites": [["Cu", "4c", 0.25, 0.25, 0.25], ["Zn", "4e", 0, 0.25, 0.6577], ["Pd", "4a", 0, 0, 0], ["O", "8h", 0, 0.0277, 0.2226], ["O", "8i", 0.2358, 0.25, 0.9856]], "relaxed_in": "r²SCAN", "starting_structure": "a calculated one from the Alexandria database"}, "ground_state": {"method": "r²SCAN", "program": "dft", "energy_above_hull_meV_per_atom": 1, "magnetic_order": "antiferromagnetic"}, "notes_on_the_results": {"notes": ["The forces are those of the antiferromagnetic state that was calculated, at 0 K. Its spins then have less symmetry than the crystal, so the fit averages the force constants over their domains, and misses the harmonic forces by 1.4%. Heat that the spins carry is left out, and so is their scattering of phonons. That scattering would lower the lattice's part, above all where the spins are disordered. In our test at 300 K, MnF₂, MnO and MnTe, and NiO and Fe₂O₃ with a U, came out at 0.7 to 1.4 times their measured conductivities, but Cr₂O₃ at 3.4 times.", "The conductivity would be 11% higher without four-phonon scattering, and 1% lower in the relaxation-time approximation.", "Our own correction for the longest sound waves, which phono3py's mesh samples poorly, gives 14% of the conductivity.", "The grains' walls are taken to scatter every phonon. The conductivity in grains includes 0.42 W/(m K) of tunnelling, which was calculated again with the walls' scattering added to the modes' widths. The values by axis within one grain include tunnelling.", "Tunnelling isn't calculated again for the mean values without four-phonon scattering and with one isotope of each element, but is held at 0.42 W/(m K).", "By the fitted force constants, the lowest optical mode at Γ is 109 cm⁻¹, with 80% of its kinetic energy on Cu; and the lowest mode of the waves that double the cell, at q = (1/2, 0, 1/2), is 70 cm⁻¹, with 42% of its kinetic energy on Pd, 20% on O (10% on O1), 19% on Cu and 19% on Zn. A mode can be low because its atoms are heavy, so these shares needn't show which atom is held most loosely.", "A separate calculation of its harmonic spectrum, by frozen waves, found no imaginary mode at its own wavevectors.", "The remaining notes are on the crystal's structure and ground state.", "Without a U, the gap in r²SCAN of a compound with moments on an open d shell can be several times too narrow."]}, "run_times": {"this_property": ["Drawing of randomly displaced supercells: 2 s on 4 vCPUs (Intel Xeon).", "r²SCAN single point, 54 runs (spin-polarised): from 67 s (84 atoms, 18 k-points) to 7.3 min (140 atoms, 36 k-points) on 16 vCPUs (AMD EPYC), summing to 2.4 h.", "PBEsol+U single point, 2 runs (28 atoms, 32 k-points, spin-polarised): 23 to 33 s each on 4 vCPUs (AMD EPYC).", "PBEsol+U single point, 2 runs (28 atoms, 144 k-points, spin-polarised): 25 to 33 s each on 16 vCPUs (AMD EPYC).", "PBEsol+U search for the lowest filling of the orbitals (28 atoms, 8 k-points, spin-polarised, light settings): 23 s on 4 vCPUs (AMD EPYC).", "PBEsol+U relaxation (28 atoms, 72 k-points, spin-polarised, 5 steps): 33 s on 16 vCPUs (AMD EPYC).", "PBEsol+U single point with band energies, 3 runs (28 atoms, 144 k-points, spin-polarised): from 34 s (bands at 17 k-points) to 84 s (bands at 150 k-points) on 16 vCPUs (AMD EPYC), summing to 2.7 min.", "PBEsol+U DFPT permittivity and Born charges with their ground state (28 atoms, 75 k-points, further k-points of its own for the field's response, spin-polarised): 2.4 min on 16 vCPUs (AMD EPYC).", "phono3py and FourPhonon, phonon Boltzmann transport with three-phonon scattering and randomly sampled four-phonon processes, after a fit of force constants to given forces (14 atoms, 630 three-phonon q-points): 5.3 min on 16 vCPUs (AMD EPYC).", "Together these used 42 vCPU-hours."]}}